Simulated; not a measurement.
{"formula": "NbSi", "space_group": "Cmcm", "property": "surface energy and work function", "of": {"face": "(0 0 1)", "termination": "half a plane of NbSi, with NbSi at 1.86 Å beneath it as cut"}, "method": {"name": "r²SCAN on a slab", "program": "dft", "known_error": "In our r²SCAN tests, work functions were 0.2 eV too low on average and up to 0.7 (37 faces of 16 crystals), and five elements' mean surface energies within 21% of measurement; compounds' are untested."}, "notes": ["The surface stress is rough: in our test on one face of a metal, it went from 0.8 to 1.9 N/m with the mesh and the thickness.", "The cut leaves half of one plane on each side, and a face that ends in a whole plane can have very different values.", "The cut breaks 30.3 Nb–Si (2.62 to 2.72 Å), 24.2 Nb–Nb (3.25 to 3.51 Å) and 6.1 Si–Si (2.39 Å) bonds per nm², for the two new faces together.", "The slab is bare and stoichiometric. A learned potential (PET-OMat) chose its cut and starting positions, from which r²SCAN relaxed it. A reconstruction may have been missed, and no other thickness was tried."], "values": {"surface_energy_J_per_m2": 1.96, "work_function_eV": 4.18, "tensile_surface_stress_averaged_over_directions_N_per_m": 2.3, "outer_atoms_move_out_from_slab_middle_A": {"Nb": -0.4, "Si": 0.05}}, "structure": {"cell": {"a": 3.511, "b": 9.408, "c": 3.716}, "sites": [["Nb", "4c", 0, 0.1418, 0.25], ["Si", "4c", 0, 0.4205, 0.25]], "relaxed_in": "r²SCAN", "starting_structure": "a calculated one from the Alexandria database", "slab": {"atoms": 32, "thickness_A": 14.9, "surface_cell": {"a": 5.02, "b": 7.02, "gamma": 69.5}}}, "ground_state": {"method": "r²SCAN", "program": "dft", "energy_above_hull_meV_per_atom": 41, "magnetic_order": "none"}, "notes_on_the_results": {"notes": ["Another cut of this face gives 1.98 J/m²."]}, "run_times": {"this_property": ["The learned potential PET-OMat, first guess at the structure, which DFT may not use (4 atoms): 7 s on 4 vCPUs (AMD EPYC).", "The learned potential PET-OMat, screening and relaxations of candidate slabs, 3 runs (at most 112 atoms): from 24 s (1 face) to 63 s (13 faces) on 16 vCPUs, summing to 1.9 min.", "r²SCAN relaxation in a fixed cell (24 atoms, 64 k-points, cell with vacuum, 6 steps): 4 s on one H100 GPU.", "r²SCAN single point (24 atoms, 121 k-points, cell with vacuum): 18 s on 16 vCPUs (AMD EPYC).", "r²SCAN single point, 2 runs (4 atoms): 21 s (3,360 k-points) and 34 s (3,267 k-points) on 4 vCPUs (Intel Xeon).", "r²SCAN relaxation in a fixed cell, 4 runs (cell with vacuum): from 14 s (12 atoms, 110 k-points, 4 steps) to 59 s (32 atoms, 48 k-points, 6 steps) on 16 vCPUs (AMD EPYC), summing to 1.8 min.", "r²SCAN single point, 6 runs: from 12 s (8 atoms, 1,694 k-points) to 51 s (32 atoms, 88 k-points, cell with vacuum) on 16 vCPUs (AMD EPYC), summing to 2.1 min.", "r²SCAN single point (4 atoms, 4,608 k-points): 22 s on 4 vCPUs (AMD EPYC).", "Together these used 1.7 vCPU-hours and 4 s of an H100.", "These runs were for 5 cuts of its faces together."]}}